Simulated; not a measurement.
{"formula": "ScNi4Au", "space_group": "F-43m", "property": "orbital make-up of the electronic states", "method": {"name": "r²SCAN, with Löwdin's projections of the states", "program": "our DFT code", "known_error": "In our tests on 61 crystals, our DFT code and VASP agreed within 0.05 eV on a centre and 1 point on a share nine times in ten, but another choice of orbitals often changes a share by 10 to 60% of itself, and typically moves a centre by 0.1 eV, or by 0.3 for an early metal's d and 0.7 for a metal's p."}, "notes": ["Our DFT code projects the states on free atoms' orbitals, made orthogonal by Löwdin's method, and our own script averages over energy, so counts and shares are approximate.", "A shell's centre is the mean energy of the middle 80% of its filled states, over all its element's atoms, and its marks are the means around their 10% and 90% points. Its count includes its share of the bonds, so a formally empty shell has one too.", "Energies are from the Fermi level, and states are counted down to −12 eV, or −17 for Sc 3d. A shell may have gaps between its marks, so its centre is a mean and needn't be a level. Weight in a distant band can pull a mark far out, and the centre too.", "Densities of states are of both spins, and are converged to about 5%, except beside narrow peaks and in dips. Those at the Fermi level are averaged over about 0.1 eV, so beside a steep edge they take in its tail.", "The rest of the states lies in shells that aren't named, such as most elements' outer s, or in no orbital, as between the atoms. Most metals' empty p shells aren't projected on, so their neighbours' counts and shares take in part of that weight.", "The d shell of Sc is wide enough to take in part of the neighbours' states, so its weight in the filled states and at the Fermi level can be too high.", "These states are calculated without spin–orbit coupling, which would split Au 5d."], "caution": "The crystal's structure or ground state is in some doubt; see the notes after the results.", "values": {"filled_shells": {"Sc 3d": {"electrons_per_atom": 2.0, "centre_eV": -2.39, "lower_mark_eV": -5.5, "upper_mark_eV": -0.4}, "Ni 3d": {"electrons_per_atom": 8.9, "centre_eV": -1.73, "lower_mark_eV": -3.5, "upper_mark_eV": -0.4}, "Au 5d": {"electrons_per_atom": 9.6, "centre_eV": -4.84, "lower_mark_eV": -5.6, "upper_mark_eV": -2.2}}, "states_at_the_fermi_level_per_eV_per_atom": 0.85, "mean_states_per_eV_per_atom_in_ranges_from_the_fermi_level": {"−1.5 to 0 eV": 2.11, "−0.3 to 0 eV": 1.26, "0 to 0.3 eV": 0.5, "0 to 1.5 eV": 0.51}, "shares_at_the_fermi_level_percent": {"Ni 3d": 77, "Sc 3d": 10, "Au 5d": 2, "the rest": 12}, "states_at_the_fermi_level_per_eV_per_atom_of_its_element": {"Sc 3d": 0.5, "Ni 3d": 0.97, "Au 5d": 0.096}}, "structure": {"cell": {"a": 6.764}, "sites": [["Sc", "4a", 0, 0, 0], ["Ni", "16e", 0.6246, 0.6246, 0.6246], ["Au", "4c", 0.25, 0.25, 0.25]], "relaxed_in": "r²SCAN", "starting_structure": "a calculated one from the Materials Project"}, "ground_state": {"method": "r²SCAN", "program": "our DFT code", "energy_above_hull_meV_per_atom": 0, "magnetic_order": "ferromagnetic", "kind_of_order_is_decided_in_this_method": false}, "notes_on_the_results": {"notes": ["Within 1.5 eV of the Fermi level the density of states, per eV and atom and averaged over about 0.1 eV, is highest (3.38) at −0.95 eV. It stays above half of that from −1.48 to −0.28 eV. Within 1.5 eV of the Fermi level it is lowest (0.42) at +0.35 eV.", "The remaining notes are on the crystal's structure and ground state.", "The magnetic order is undecided, since the lowest states are too close to rank with confidence. DFT often gives a metal weak moments that the real one lacks, so this one's may not be real."]}, "run_times": {"this_property": ["Our DFT code, r²SCAN single point with density of states (6 atoms, 9×9×9 k-mesh, 17×17×17 k-mesh for the density of states, spin-polarised): 84 s on 4 vCPUs (Intel Xeon)."]}}